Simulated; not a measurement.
{"formula": "Sr2HgIrO6", "space_group": "R-3", "property": "effective masses", "method": {"name": "r²SCAN without spin–orbit coupling or phonons, as the bare bands' conductivity masses, averaged over each edge's carriers at 300 K", "program": "The DFT code and BoltzTraP2 26.3.1", "known_error": "We have no test on magnets, whose masses depend strongly on the functional."}, "notes": ["A carrier's mass is the harmonic mean over directions.", "The distance to the next band is the least at one k-point, among the states within 0.1 eV of the edge.", "The masses are averaged over magnetic domains.", "Spin–orbit coupling on its heavy atoms can change the masses markedly.", "The moments are held in their order, which a real crystal may have lost at 300 K. Another order, even of nearly the same energy, can halve or double a heavy mass.", "The remaining notes are on the crystal's structure and ground state.", "The magnetic orders were compared without spin–orbit coupling, which is strong on Ir, and can change which is lowest.", "r²SCAN can choose the wrong magnetic order, or give one to a crystal that really has none."], "caution": "Some of these results are doubtful; see the notes after them.", "structure": {"cell": {"a": 5.956, "c": 13.678}, "sites": [["Sr", "6c", 0, 0, 0.2567], ["Hg", "3a", 0, 0, 0], ["Ir", "3b", 0, 0, 0.5], ["O", "18f", 0.0437, 0.4345, 0.2478]], "relaxed_in": "r²SCAN", "starting_structure": "a calculated one from the Alexandria database"}, "values": {"electron_mass_mₑ": 1.1, "electron_masses_by_direction_mₑ": {"in the ab plane": 1.1, "along c": 1.0}, "electron_density_of_states_mass_mₑ": 1.1, "effective_density_of_conduction_states_at_300_K_per_cm3": 2.8e+19, "distance_to_the_next_conduction_band_of_its_spin_eV": 0.34, "hole_mass_mₑ": 3.0, "hole_masses_by_direction_mₑ": {"in the ab plane": 3.1, "along c": 2.7}, "hole_density_of_states_mass_mₑ": 3.0, "effective_density_of_valence_states_at_300_K_per_cm3": 1.3e+20, "distance_to_the_next_valence_band_of_its_spin_eV": 0.09}, "ground_state": {"method": "r²SCAN", "program": "dft", "energy_above_hull_meV_per_atom": 46, "magnetic_order": "antiferromagnetic"}, "notes_on_the_results": {"notes": ["The gap of these bands, 0.61 eV, is well under HSE06's, 1.66, so their edges may be other states than the real ones, or have other shapes.", "The magnetic cell is twice as large as the crystal's primitive cell. That folds the bands, so the next band can be the same one, brought from another wavevector.", "The remaining notes are on the crystal's structure and ground state.", "Without a U, the gap in r²SCAN of a compound with moments on an open d shell can be several times too narrow."]}, "run_times": {"this_property": ["r²SCAN single point with band energies, 5 runs (20 atoms, 162 k-points, spin-polarised): from 61 s (bands at 300 k-points) to 2.9 min (bands at 320 k-points) on 16 vCPUs (Intel Xeon), summing to 7.9 min.", "BoltzTraP2, band interpolation and Boltzmann transport (20 atoms, 12 bands, 620 irreducible k-points): 11 s on 4 vCPUs (AMD EPYC).", "Together these used 2.1 vCPU-hours."]}}